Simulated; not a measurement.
{"material": "amorphous SiO₂/largely crystalline HfO₂ with an oxide layer of 75% Po and 25% Ga", "family": "dipole layers between amorphous silica and largely crystalline hafnia", "design": {"dopant": "Po", "codopant": "Ga", "share": 25}, "added_cations_1e14_per_cm2": {"Ga": 1.81, "Po": 5.44}, "method": "Learned potentials made this structure. NEP89 quenched the two films, and PET-MAD relaxed them, and then, with every mass set to 25 u, melted the middle of the stack at 5000 K, held it at 3200 K for 4.5 ps, cooled it to 1400 K in 9 ps and then to 100 K, and relaxed it. r²SCAN at 500 eV (PAW, Γ point, dipole correction) then relaxed it for up to 12 steps, towards 0.12 eV/Å. Atoms tagged 0 stayed where the potentials put them, and those tagged 2 moved as one body. The undoped stacks' and crystalline oxides' values were calculated beforehand in the DFT code, with the same PAW files. A threshold shift is the vacuum step of a blank, which is the same stack with a layer of HfO₂, less this stack's.", "check_against_measurements": "This method missed its check: for six elements, differences between mean shifts were 0.32 V off, where 0.25 was allowed and predicting no change gives 0.44. That supports a large change's direction, and not its size. The other quantities are unchecked. No measured shift was compared for Ga. No measured shift was compared for Po.", "limits": "There is no silicon channel, gate metal or fixed charge, and the layer was put at the interface by hand. The potentials have no explicit long-range electrostatics. PET-MAD's energies favour large dipoles more than r²SCAN's do, so it probably exaggerates differences between layers. The slab's free faces can set its gap. The melt's height is fixed by an assumed volume for each oxide, which the added thickness mostly repeats.", "note": "This is one small glass. Its step scatters from glass to glass by 0.6 to 1.2 V, depending on the layer, so only the mean of many is a prediction. A state's shares are as the DFT code divides it among the atoms, and another division would give other shares.", "zero_of_the_shifts": "The blank only adds HfO₂ to HfO₂, which should shift nothing, yet its vacuum step lies 0.26 ± 0.05 V from that of the stack with no layer, for an unknown cause. So the zero of these shifts is unsure by about that much, and those from the blank were mostly more negative than the measured ones.", "threshold_shift_of_all_cells_V": {"mean": -0.705, "standard_error": 0.066, "cells": 123, "mean_from_the_stack_with_no_layer": -0.446}, "r2SCAN": {"vacuum_step_hafnia_less_silica_eV": -1.456, "slab_gap_eV": 2.909, "highest_filled_state_shares": {"O": 0.95, "Si": 0.03, "Hf": 0.0, "Ga": 0.01, "Po": 0.01}, "lowest_empty_state_shares": {"O": 0.48, "Si": 0.0, "Hf": 0.07, "Ga": 0.0, "Po": 0.44}, "threshold_shift_V": 0.073, "largest_force_left_eV_per_angstrom": 0.111, "dopants": {"Ga": {"effective_coordination_number": 4.36, "oxygen_bond_angstrom": 1.888, "share_of_its_oxygens_on_Si": 0.44, "share_of_its_oxygens_on_Hf": 0.56}, "Po": {"effective_coordination_number": 3.87, "oxygen_bond_angstrom": 2.105, "share_of_its_oxygens_on_Si": 0.27, "share_of_its_oxygens_on_Hf": 0.73}}, "Si_O_Si_bridges": 41, "oxygens_on_one_Si": 14, "O_O_bonds": 0}, "structure_from_the_learned_potentials": {"cell_angstrom": [10.5, 10.5, 29.0], "elements": "O O O O O O O O Si O Si O O O Si O Si O O Si O Si O O Si Si Si O O O Si O O O Si O Si O O O Si O O O O O O O O Si Si Si Si O Si O O O O Si O O Si O Si O Si O O O Si Si Hf O O Hf Hf O O O O Hf O O O O O Hf O Hf O O O O Hf O O Hf O Hf O Hf O O O O O O Hf O O O O Hf Hf Hf O Hf O O Hf O O O Hf O Hf O O O Hf Hf O O Hf O Hf O O O Hf O Hf O O Ga Po O O O O Po O O O O Po O Po O O O O Po Ga Po O", "tags": "00101010110110110010100000011110010101010110100010100010111100111010101121212222121221211112112121121212221122221211212211212212212211211112121111111111111111111111111", "positions_angstrom": [[5.346, 7.885, 5.331], [6.791, 5.822, 5.732], [7.483, 0.772, 10.284], [0.037, 2.566, 6.547], [7.129, 4.253, 12.654], [3.437, 4.273, 7.966], [8.1, 8.332, 16.155], [1.665, 0.792, 5.579], [3.636, 8.834, 13.015], [9.101, 9.414, 9.411], [1.586, 2.216, 6.341], [7.532, 5.022, 9.985], [9.502, 6.728, 14.02], [2.336, 8.826, 7.078], [7.604, 10.086, 9.159], [1.621, 3.454, 9.6], [7.77, 0.373, 6.18], [4.191, 5.452, 5.708], [8.511, 1.981, 12.794], [1.474, 7.513, 7.554], [5.389, 3.865, 10.619], [8.383, 5.905, 6.001], [7.542, 0.557, 7.775], [5.347, 9.317, 7.528], [9.937, 8.491, 5.791], [5.214, 8.133, 8.642], [2.143, 9.734, 5.716], [9.69, 0.25, 11.528], [5.124, 8.26, 12.866], [3.94, 8.48, 9.551], [9.098, 7.958, 13.036], [5.153, 6.782, 7.727], [8.458, 3.424, 7.867], [3.16, 3.532, 12.055], [2.932, 2.97, 8.781], [6.336, 9.914, 15.103], [5.375, 6.476, 6.13], [7.662, 7.614, 12.391], [8.534, 5.994, 7.626], [2.747, 8.36, 11.709], [9.028, 3.075, 6.369], [8.981, 9.285, 13.97], [10.035, 4.999, 9.278], [8.937, 9.77, 5.881], [10.128, 3.538, 11.328], [9.098, 7.178, 5.255], [3.725, 9.862, 5.275], [1.899, 6.135, 6.774], [10.068, 8.228, 11.744], [8.52, 4.809, 8.737], [6.229, 7.117, 12.901], [2.922, 4.879, 6.535], [5.168, 9.394, 5.899], [10.449, 7.977, 7.246], [7.961, 9.655, 15.223], [0.84, 8.941, 5.012], [5.695, 6.123, 11.707], [1.204, 9.582, 10.124], [9.596, 3.454, 14.679], [10.16, 9.452, 10.652], [6.382, 10.398, 5.466], [2.355, 1.893, 7.728], [2.409, 8.449, 10.126], [3.823, 2.148, 9.866], [8.105, 0.73, 11.804], [8.192, 1.866, 5.672], [4.404, 2.768, 11.272], [2.261, 3.598, 5.743], [1.756, 7.321, 9.134], [8.988, 4.465, 5.517], [0.584, 4.43, 10.33], [6.537, 4.784, 11.248], [3.908, 2.361, 23.563], [7.255, 4.341, 15.625], [2.618, 4.114, 23.933], [5.165, 7.646, 18.526], [1.242, 4.112, 22.463], [0.12, 9.363, 22.166], [7.9, 5.856, 21.972], [7.894, 9.358, 21.972], [5.152, 1.973, 12.427], [3.904, 9.361, 23.563], [9.244, 0.102, 19.082], [5.373, 5.862, 22.165], [5.058, 7.611, 23.984], [6.693, 4.288, 19.96], [2.646, 9.361, 21.98], [5.211, 3.688, 18.683], [0.484, 2.33, 19.113], [0.124, 5.43, 15.107], [3.978, 9.501, 18.311], [7.864, 7.61, 23.924], [9.257, 2.921, 17.469], [1.346, 5.617, 11.086], [1.241, 7.614, 22.464], [6.357, 6.446, 14.394], [2.613, 0.611, 23.934], [8.17, 2.456, 15.858], [1.053, 4.546, 13.474], [3.91, 5.861, 23.561], [3.841, 7.573, 20.004], [6.493, 4.112, 22.458], [3.882, 7.272, 16.777], [10.305, 7.614, 23.988], [5.06, 4.111, 23.985], [2.616, 7.614, 23.936], [6.845, 6.412, 17.909], [6.83, 2.081, 17.8], [9.153, 9.361, 23.555], [2.65, 5.865, 21.979], [0.122, 2.363, 22.167], [5.369, 9.363, 22.168], [1.427, 4.206, 20.417], [9.154, 2.362, 23.556], [2.541, 9.213, 19.785], [3.118, 5.122, 16.648], [5.056, 0.612, 23.987], [2.493, 2.454, 19.863], [7.863, 0.614, 23.92], [10.303, 0.612, 23.984], [7.679, 6.42, 16.077], [1.256, 4.245, 16.296], [7.866, 4.114, 23.933], [9.09, 7.688, 19.346], [6.486, 0.613, 22.455], [7.896, 2.37, 21.972], [7.802, 9.409, 19.83], [0.125, 5.864, 22.172], [10.307, 4.11, 23.986], [1.908, 0.534, 20.309], [1.239, 0.612, 22.462], [9.154, 5.86, 23.558], [4.017, 3.921, 20.33], [1.338, 7.638, 20.412], [6.488, 7.613, 22.454], [6.309, 2.016, 14.844], [2.887, 5.624, 19.926], [6.592, 7.639, 20.243], [4.403, 5.643, 18.494], [2.648, 2.359, 21.981], [7.887, 5.935, 19.742], [5.37, 2.363, 22.167], [0.433, 4.156, 18.187], [9.468, 4.899, 19.38], [1.375, 6.846, 15.9], [0.308, 7.426, 18.855], [5.383, 0.522, 17.461], [3.425, 5.048, 14.681], [3.857, 10.349, 13.486], [1.35, 8.786, 18.113], [4.338, 1.767, 18.851], [8.817, 2.044, 19.371], [6.61, 8.735, 9.386], [2.795, 7.97, 14.112], [6.479, 9.403, 18.215], [1.455, 6.003, 18.412], [10.482, 2.551, 13.034], [2.61, 3.76, 18.251], [2.432, 8.524, 16.099], [4.762, 3.91, 16.634], [6.851, 0.554, 20.364], [9.401, 5.626, 16.675], [7.023, 10.401, 12.605], [5.714, 3.955, 14.327], [5.637, 0.522, 13.618], [2.718, 5.428, 12.658], [8.592, 0.542, 15.795]]}, "structure_after_r2SCAN": {"cell_angstrom": [10.5, 10.5, 29.0], "elements": "O O O O O O O O Si O Si O O O Si O Si O O Si O Si O O Si Si Si O O O Si O O O Si O Si O O O Si O O O O O O O O Si Si Si Si O Si O O O O Si O O Si O Si O Si O O O Si Si Hf O O Hf Hf O O O O Hf O O O O O Hf O Hf O O O O Hf O O Hf O Hf O Hf O O O O O O Hf O O O O Hf Hf Hf O Hf O O Hf O O O Hf O Hf O O O Hf Hf O O Hf O Hf O O O Hf O Hf O O Ga Po O O O O Po O O O O Po O Po O O O O Po Ga Po O", "tags": "00101010110110110010100000011110010101010110100010100010111100111010101121212222121221211112112121121212221122221211212211212212212211211112121111111111111111111111111", "positions_angstrom": [[5.346, 7.885, 5.331], [6.791, 5.822, 5.732], [7.47, 0.659, 10.28], [0.037, 2.566, 6.547], [7.178, 4.048, 12.664], [3.437, 4.273, 7.966], [8.214, 7.961, 16.045], [1.665, 0.792, 5.579], [3.713, 8.579, 12.989], [9.117, 9.383, 9.305], [1.586, 2.216, 6.341], [7.578, 5.021, 10.015], [9.693, 6.343, 13.703], [2.336, 8.826, 7.078], [7.608, 10.032, 9.106], [1.652, 3.413, 9.666], [7.77, 0.373, 6.18], [4.191, 5.452, 5.708], [8.473, 1.775, 12.743], [1.474, 7.513, 7.554], [5.712, 3.457, 10.511], [8.383, 5.905, 6.001], [7.542, 0.557, 7.775], [5.347, 9.317, 7.528], [9.937, 8.491, 5.791], [5.214, 8.133, 8.642], [2.143, 9.734, 5.716], [9.688, 0.058, 11.516], [5.195, 8.042, 12.668], [3.953, 8.459, 9.573], [9.141, 7.588, 12.823], [5.153, 6.782, 7.727], [8.458, 3.424, 7.867], [3.466, 3.482, 11.957], [2.932, 2.97, 8.781], [6.408, 9.551, 15.066], [5.375, 6.476, 6.13], [7.682, 7.195, 12.245], [8.534, 5.994, 7.626], [2.724, 8.275, 11.712], [9.028, 3.075, 6.369], [8.994, 8.864, 13.814], [10.052, 4.968, 9.262], [8.937, 9.77, 5.881], [10.068, 3.431, 11.278], [9.098, 7.178, 5.255], [3.725, 9.862, 5.275], [1.899, 6.135, 6.774], [10.036, 8.005, 11.519], [8.52, 4.809, 8.737], [6.229, 6.83, 12.818], [2.922, 4.879, 6.535], [5.168, 9.394, 5.899], [10.449, 7.977, 7.246], [8.042, 9.27, 15.097], [0.84, 8.941, 5.012], [5.599, 5.766, 11.722], [1.216, 9.526, 10.101], [9.66, 3.1, 14.569], [10.156, 9.316, 10.552], [6.382, 10.398, 5.466], [2.355, 1.893, 7.728], [2.418, 8.395, 10.124], [3.843, 2.064, 9.775], [8.089, 0.512, 11.776], [8.192, 1.866, 5.672], [4.558, 2.54, 11.16], [2.261, 3.598, 5.743], [1.771, 7.274, 9.13], [8.988, 4.465, 5.517], [0.559, 4.373, 10.34], [6.623, 4.547, 11.237], [3.932, 1.83, 23.396], [7.272, 3.997, 15.513], [2.644, 3.584, 23.766], [5.17, 7.157, 18.405], [1.267, 3.582, 22.296], [0.145, 8.833, 22.0], [7.925, 5.326, 21.806], [7.919, 8.827, 21.805], [5.131, 1.6, 12.307], [3.929, 8.83, 23.397], [9.238, -0.375, 18.91], [5.398, 5.331, 21.998], [5.083, 7.08, 23.817], [6.761, 3.763, 19.742], [2.671, 8.831, 21.814], [5.244, 3.176, 18.51], [0.496, 1.809, 18.952], [0.12, 5.04, 14.941], [3.978, 9.003, 18.16], [7.889, 7.079, 23.758], [9.263, 2.497, 17.331], [1.322, 5.527, 11.148], [1.266, 7.083, 22.298], [6.348, 6.24, 14.339], [2.638, 0.081, 23.768], [8.183, 2.082, 15.708], [1.216, 4.139, 13.407], [3.935, 5.33, 23.394], [3.858, 7.064, 19.874], [6.518, 3.582, 22.291], [3.902, 6.813, 16.678], [10.33, 7.083, 23.821], [5.085, 3.581, 23.819], [2.641, 7.084, 23.77], [6.855, 5.963, 17.781], [6.852, 1.576, 17.615], [9.178, 8.83, 23.389], [2.675, 5.334, 21.813], [0.147, 1.833, 22.0], [5.394, 8.833, 22.001], [1.463, 3.689, 20.231], [9.18, 1.832, 23.39], [2.55, 8.694, 19.625], [3.124, 4.674, 16.523], [5.081, 0.082, 23.821], [2.539, 1.923, 19.686], [7.888, 0.083, 23.754], [10.328, 0.082, 23.818], [7.674, 6.069, 15.981], [1.272, 3.837, 16.143], [7.891, 3.584, 23.767], [9.114, 7.193, 19.198], [6.511, 0.082, 22.289], [7.921, 1.84, 21.806], [7.813, 8.917, 19.669], [0.15, 5.334, 22.005], [10.332, 3.58, 23.82], [1.938, 0.013, 20.13], [1.264, 0.082, 22.296], [9.179, 5.33, 23.392], [4.055, 3.399, 20.152], [1.352, 7.102, 20.241], [6.514, 7.082, 22.288], [6.295, 1.653, 14.761], [2.924, 5.116, 19.789], [6.613, 7.132, 20.097], [4.433, 5.138, 18.351], [2.673, 1.828, 21.814], [7.918, 5.445, 19.602], [5.395, 1.833, 22.001], [0.48, 3.651, 18.044], [9.527, 4.457, 19.204], [1.462, 6.384, 15.702], [0.32, 6.886, 18.688], [5.435, 0.018, 17.282], [3.574, 4.71, 14.57], [3.916, 10.044, 13.614], [1.353, 8.265, 17.95], [4.369, 1.256, 18.66], [8.856, 1.562, 19.209], [6.63, 8.683, 9.359], [2.999, 7.591, 14.055], [6.488, 8.9, 18.053], [1.532, 5.502, 18.238], [10.444, 2.284, 12.854], [2.641, 3.223, 18.061], [2.463, 8.062, 16.019], [4.788, 3.44, 16.468], [6.851, 0.039, 20.194], [9.417, 5.303, 16.5], [7.075, 10.097, 12.567], [5.696, 3.613, 14.268], [5.681, 0.214, 13.564], [2.761, 5.234, 12.633], [8.69, 0.188, 15.578]]}, "run_times": ["melt and quench of 2 cells with the learned potential PET-MAD, 64 runs (167 atoms): 2,151 to 11,276 s each on 4 vCPUs (AMD EPYC, Intel Xeon).", "r²SCAN relaxation, 127 runs (167 atoms): 520 to 3,984 s each on 16 vCPUs (AMD EPYC, Intel Xeon).", "HSE06 single point, 4 runs (167 atoms): 663 to 1,108 s each on 16 vCPUs (AMD EPYC, Intel Xeon)."]}